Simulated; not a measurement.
{"formula": "Hg4InBr", "space_group": "P-1", "property": "orbital make-up of the electronic states", "method": {"name": "r²SCAN, with Löwdin's projections of the states", "program": "our DFT code", "known_error": "In our tests on 61 crystals, our DFT code and VASP agreed within 0.05 eV on a centre and 1 point on a share nine times in ten, but another choice of orbitals often changes a share by 10 to 60% of itself, and typically moves a centre by 0.1 eV, or by 0.3 for an early metal's d and 0.7 for a metal's p."}, "notes": ["Our DFT code projects the states on free atoms' orbitals, made orthogonal by Löwdin's method, and our own script averages over energy, so counts and shares are approximate.", "A shell's centre is the mean energy of the middle 80% of its filled states, over all its element's atoms, and its marks are the means around their 10% and 90% points. Its count includes its share of the bonds, so a formally empty shell has one too.", "Energies are from the Fermi level, and states are counted down to −17 eV. A shell may have gaps between its marks, so its centre is a mean and needn't be a level. Weight in a distant band can pull a mark far out, and the centre too.", "Densities of states are of both spins, and are converged to about 5%, except beside narrow peaks and in dips. Those at the Fermi level are averaged over about 0.1 eV, so beside a steep edge they take in its tail.", "These states are calculated without spin–orbit coupling, which would split Br 4p, Hg 5d and In 5p.", "The remaining notes are on the crystal's structure and ground state.", "The crystal's structure is within 0.1 Å of space group C2/m."], "caution": "Some of these results are doubtful; see the notes after them.", "values": {"filled_shells": {"Hg 5d": {"electrons_per_atom": 10.0, "centre_eV": -7.16, "lower_mark_eV": -7.8, "upper_mark_eV": -6.6}, "In 5s": {"electrons_per_atom": 1.9, "centre_eV": -4.63, "lower_mark_eV": -7.8, "upper_mark_eV": -1.1}, "In 5p": {"electrons_per_atom": 1.7, "centre_eV": null, "lower_mark_eV": null, "upper_mark_eV": -1.2}, "Br 4p": {"electrons_per_atom": 5.5, "centre_eV": -3.57, "lower_mark_eV": -5.5, "upper_mark_eV": -2.2}}, "states_at_the_fermi_level_per_eV_per_atom": 0.11, "mean_states_per_eV_per_atom_in_ranges_from_the_fermi_level": {"−1.5 to 0 eV": 0.2, "−0.3 to 0 eV": 0.077, "0 to 0.3 eV": 0.15, "0 to 1.5 eV": 0.41}, "shares_at_the_fermi_level_percent": {"In 5p": 36, "Br 4p": 9, "In 5s": 4, "Hg 5d": 1, "the rest": 51}, "states_at_the_fermi_level_per_eV_per_atom_of_its_element": {"Hg 5d": 0.002, "In 5s": 0.023, "In 5p": 0.23, "Br 4p": 0.057}}, "structure": {"cell": {"a": 6.948, "b": 6.123, "c": 5.775, "alpha": 128.4, "beta": 98.36, "gamma": 100.26}, "sites": [["Hg", "2i", 0.3428, 0.388, 0.6255], ["Hg", "2i", 0.3409, 0.9526, 0.7173], ["In", "1a", 0, 0, 0], ["Br", "1c", 0, 0.5, 0]], "relaxed_in": "r²SCAN", "starting_structure": "a calculated one from the Alexandria database"}, "ground_state": {"method": "r²SCAN", "program": "our DFT code", "energy_above_hull_meV_per_atom": 49, "magnetic_order": "none"}, "notes_on_the_results": {"notes": ["Part of In 5p lies far down, among the s bands, which pull its lower mark down to −9.2 eV, and can pull its centre too, which comes out at −4.00 eV, so neither is given as a value.", "Within 1.5 eV of the Fermi level the density of states, per eV and atom and averaged over about 0.1 eV, is highest (0.55) at +1.05 eV. Within 1.5 eV of the Fermi level it is lowest (0.074) at −0.10 eV.", "The rest of the states lies in shells that aren't named, such as most elements' outer s, or in no orbital, as between the atoms. At the Fermi level it is so large that the named shells are a poor description. Most metals' empty p shells aren't projected on, so their neighbours' counts and shares take in part of that weight.", "The remaining notes are on the crystal's structure and ground state.", "The crystal's relaxation moved far from the starting structure."]}, "run_times": {"this_property": ["Our DFT code, r²SCAN single point with density of states (6 atoms, 336 k-points, 1,800-point k-mesh for the density of states): 50 s on 16 vCPUs (Intel Xeon)."]}}